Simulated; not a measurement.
{"property": "migration barrier of a dopant or an impurity", "host": "CdTe", "host_structure": "zinc-blende", "guest": "W", "defect": "interstitial W", "charge": 4, "unpaired_electrons": 2, "choice_of_charge": "A rough first look in r²SCAN tried the charges +4, +3, +2, +1 and 0. This one was taken as the lowest of those over part of the gap. It needn't be the stable one at a given Fermi level.", "definition": "The highest point of the lowest path that was found on which the guest can travel without end in at least one direction, counted from the defect's lowest form (a form is a relaxed local minimum), at a fixed charge and spin. As for diffusion in equilibrium, the path needn't pass through that form, though a guest that starts there has to get out of it first. The guest may take a host atom's site while that atom stays beside it (within 3.3 Å for the lowest form, unless the path has a lower one, and about 4.7 Å on the way, or 0.3 Å more in the larger cell). It leaves out the energy to form the defect, and any trapping at others.", "method": "Plane-wave PAW DFT in our DFT code, on the host's r²SCAN lattice, with the supercell fixed and all atoms free. Forms were relaxed from many starts and joined by climbing-image elastic bands, in r²SCAN at 420 eV, in 64 sites with 2×2×2 k-points. The search then went on from its low forms and hops in 128 sites with one mean-value k-point. In all it took 66 relaxations and 28 bands in r²SCAN. r²SCAN's barrier is from single points on the deciding structures, at 520 eV with 2×2×2 k-points. HSE06's adds to each of those the change from r²SCAN to HSE06 in the 64-site cell, where both relaxed the forms and the bands. HSE06 had no search of its own. The number of unpaired electrons was held, and a path on which it changes could be lower. A charged cell has a uniform background, and no correction, which would nearly cancel in a barrier. There is no zero-point, thermal, spin–orbit or added dispersion term.", "known_errors": "Against measured barriers of interstitials, r²SCAN missed 13 in covalent semiconductors, mostly silicon, by 0.11 eV on average (at worst 0.75 too low); 5 of H, Li and He in TiO₂, SnO₂ and In₂O₃ by 0.42 eV on average (at worst 1.15 too low); and 10 loosely measured ones, most in nitrides, by 0.43 eV on average (at worst 1.15 too low). HSE06 did about as well. None was of a halogen or in HfO₂, ZrO₂ or Al₂O₃, and a measured barrier can include trapping or be along a harder direction. The search can miss a lower form or path. A second one, with other random starts and twice the effort, moved 3 of 97 barriers by over 0.1 eV. VASP, on the same structures, came within 0.02 eV of 18 r²SCAN barriers of closed-shell defects in hosts with a gap, on average, and 0.11 at worst.", "doubts": ["Some of these results are doubtful; see the notes after them."], "migration_barrier_eV": {"r2SCAN": null, "HSE06": null}, "why_null": {"r2SCAN": "In r²SCAN, at the saddle, holes have spread into the host's valence band, so the defect doesn't hold this charge there.", "HSE06": "The runs for its lowest form or its highest saddle gave no result."}, "path": {"about": "Structures and energies here are r²SCAN's as relaxed, before the final single points, and energies count from form A. A letter stands for all of a form's copies by symmetry, and a hop may be taken either way. Up to five of the lowest forms are listed, with those on the path. Other atoms than those named may lie well off their sites.", "forms": {"A": {"r2SCAN_energy_eV": 0.0, "is": "W between the sites. Nearest to the guest are 4 Te at 2.65 Å."}, "B": {"r2SCAN_energy_eV": 0.35, "is": "W on a site of Cd, with a displaced Cd atom 3.1 Å from it. Nearest to the guest are 4 Te at 2.62 to 2.65 Å and 1 Cd at 3.12 Å."}, "C": {"r2SCAN_energy_eV": 0.83, "is": "W between the sites. Nearest to the guest are 6 Te at 3.03 to 3.05 Å and 4 Cd at 3.22 to 3.23 Å."}, "D": {"r2SCAN_energy_eV": 1.1, "is": "W between the sites. Nearest to the guest are 4 Te at 2.62 to 2.83 Å, 1 Cd at 2.93 Å and 1 Cd at 3.17 Å."}}, "hops": [{"hop": 1, "between": ["A", "C"], "largest_moves": "W by 2.9 Å", "r2SCAN_energies_along_it_eV": [0.0, 0.32, 1.15, 1.32, 1.14, 0.91, 0.85], "is_the_highest": true, "its_moments_or_occupations_change_on_the_way": true}], "a_sequence_of_hops_that_repeats": [1, 1], "at_the_highest_saddle": "Nearest to the guest are 3 Te at 2.67 Å and 3 Cd at 3.09 Å."}, "r2SCAN_as_relaxed_by_sites_in_the_supercell_eV": {"64": 1.41, "128": 1.32, "64, for the larger cell's form and saddle": 1.44}, "structures": {"about": "The cells are the host's r²SCAN ones. The atoms are those within 4.5 Å of the guest, in Å from it, as r²SCAN relaxed them. The saddle needn't lie beside the lowest form.", "space_group": "F-43m (216)", "conventional_cell_ang": [[6.557, 0.0, 0.0], [0.0, 6.557, 0.0], [0.0, 0.0, 6.557]], "supercell_ang": [[0.0, 13.115, 13.115], [13.115, 0.0, 13.115], [13.115, 13.115, 0.0]], "lowest_form": ["W 0.00 0.00 0.00", "Te -1.54 -1.52 1.53", "Te -1.54 1.53 -1.53", "Te 1.53 -1.54 -1.53", "Te 1.52 1.54 1.54", "Cd 3.55 0.00 0.00", "Cd -0.01 -3.56 0.00", "Cd 0.00 0.00 -3.56", "Cd 0.00 0.01 3.56", "Cd -0.01 3.57 0.00", "Cd -3.57 0.00 0.00"], "highest_saddle": ["W 0.00 0.00 0.00", "Te 2.52 0.61 0.61", "Te -0.62 -2.52 0.60", "Te -0.62 0.60 -2.53", "Cd 1.07 2.69 -1.07", "Cd 1.07 -1.07 2.69", "Cd -2.70 -1.06 -1.06", "Cd -2.30 2.28 2.28", "Te -0.68 3.97 0.67", "Te -0.68 0.67 3.97", "Te -4.00 0.67 0.67"]}, "notes_on_the_results": {"doubts": ["The search reached its limit of time before it had tried every likely hop, so a lower path is likelier than usual."]}, "warnings_in_any_run_including_those_set_aside": {"cutoff_below_recommended": "The cutoff of 420 eV is below the recommended 500 eV.", "changed_orbitals": "An atom's p, d or f electrons moved to other orbitals or atoms between two SCF runs.", "neb_electronic_states": "The barrier may be based on energies from two different electronic states.", "changed_spin": "The magnetic moment of an atom or the cell changed by 1.0 Bohr magnetons between two SCF runs.", "neb_end_point": "The last end point is roughly 0.010 eV above its minimum, with a residual force of 0.0471 eV/Å, so the barrier from this end point is underestimated.", "excitonic_instability": "This calculation may have missed a lower-energy state that has a band gap or unpaired electrons."}, "run_times": ["a first look at one charge, with several r²SCAN relaxations side by side, in our DFT code (65 atoms): 2,674 s on 16 vCPUs (AMD EPYC).", "a stretch of the search, which is many r²SCAN relaxations and elastic bands, in our DFT code, 9 runs (65 to 129 atoms): 1,828 to 8,864 s each on 32 vCPUs (AMD EPYC).", "r²SCAN single point, in our DFT code, 4 runs (65 atoms): 66 to 324 s each on 16 vCPUs (AMD EPYC).", "r²SCAN single point, at the higher cutoff and on the finer mesh, in our DFT code, 4 runs (129 atoms): 661 to 920 s each on 16 vCPUs (AMD EPYC).", "relaxations in r²SCAN and then in HSE06, in our DFT code (65 atoms): 882 s on 32 vCPUs (AMD EPYC).", "elastic bands in r²SCAN and then in HSE06, with their ends' relaxations, in our DFT code, 3 runs (65 atoms): 4,766 to 11,379 s each on 32 vCPUs (Intel Xeon)."]}